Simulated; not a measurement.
{"material": "amorphous SiO₂/largely crystalline HfO₂ with an oxide layer of 75% Zr and 25% Sr", "family": "dipole layers between amorphous silica and largely crystalline hafnia", "design": {"dopant": "Sr", "codopant": "Zr", "share": 75}, "added_cations_1e14_per_cm2": {"Sr": 1.81, "Zr": 5.44}, "method": "Learned potentials made this structure. NEP89 quenched the two films, and PET-MAD relaxed them, and then, with every mass set to 25 u, melted the middle of the stack at 5000 K, held it at 3200 K for 4.5 ps, cooled it to 1400 K in 9 ps and then to 100 K, and relaxed it. r²SCAN at 500 eV (PAW, Γ point, dipole correction) then relaxed it for up to 12 steps, towards 0.12 eV/Å. Atoms tagged 0 stayed where the potentials put them, and those tagged 2 moved as one body. The undoped stacks' and crystalline oxides' values were calculated beforehand in the DFT code, with the same PAW files. A threshold shift is the vacuum step of a blank, which is the same stack with a layer of HfO₂, less this stack's.", "check_against_measurements": "This method missed its check: for six elements, differences between mean shifts were 0.32 V off, where 0.25 was allowed and predicting no change gives 0.44. That supports a large change's direction, and not its size. The other quantities are unchecked. Measured with Sr alone, in other stacks: the most negative of five caps of unknown dose (Kirsch et al., Applied Physics Letters, 2008), whose shifts were 0.25 to 0.6 V in size (Sivasubramani et al., VLSI Symposium 2007). No measured shift was compared for Zr.", "limits": "There is no silicon channel, gate metal or fixed charge, and the layer was put at the interface by hand. The potentials have no explicit long-range electrostatics. PET-MAD's energies favour large dipoles more than r²SCAN's do, so it probably exaggerates differences between layers. The slab's free faces can set its gap. The melt's height is fixed by an assumed volume for each oxide, which the added thickness mostly repeats.", "note": "This is one small glass. Its step scatters from glass to glass by 0.6 to 1.2 V, depending on the layer, so only the mean of many is a prediction. A state's shares are as the DFT code divides it among the atoms, and another division would give other shares.", "zero_of_the_shifts": "The blank only adds HfO₂ to HfO₂, which should shift nothing, yet its vacuum step lies 0.26 ± 0.05 V from that of the stack with no layer, for an unknown cause. So the zero of these shifts is unsure by about that much, and those from the blank were mostly more negative than the measured ones.", "threshold_shift_of_all_cells_V": {"mean": -0.429, "standard_error": 0.064, "cells": 127, "mean_from_the_stack_with_no_layer": -0.161}, "r2SCAN": {"vacuum_step_hafnia_less_silica_eV": -1.628, "slab_gap_eV": 4.344, "highest_filled_state_shares": {"O": 0.95, "Si": 0.02, "Hf": 0.02, "Zr": 0.01, "Sr": 0.0}, "lowest_empty_state_shares": {"O": 0.38, "Si": 0.0, "Hf": 0.22, "Zr": 0.39, "Sr": 0.0}, "threshold_shift_V": 0.2, "largest_force_left_eV_per_angstrom": 0.349, "dopants": {"Sr": {"effective_coordination_number": 6.21, "oxygen_bond_angstrom": 2.609, "share_of_its_oxygens_on_Si": 0.33, "share_of_its_oxygens_on_Hf": 0.58}, "Zr": {"effective_coordination_number": 5.11, "oxygen_bond_angstrom": 2.061, "share_of_its_oxygens_on_Si": 0.4, "share_of_its_oxygens_on_Hf": 0.52}}, "Si_O_Si_bridges": 43, "oxygens_on_one_Si": 10, "O_O_bonds": 0}, "structure_from_the_learned_potentials": {"cell_angstrom": [10.5, 10.5, 29.0], "elements": "O Si Si Si O O O Si O O O Si Si O Si O Si Si Si O Si O O Si O O O Si Si O O O O O Si O O Si O O Si O O O O Si O O Si O O O O Si O Si O O O Si Si O O Si O O O O O O O O O O O O O O O Hf O O O Hf O O O Hf O O Hf O Hf O O O O Hf O O O Hf O O Hf O O Hf Hf Hf O O O Hf O Hf O O O O O Hf Hf Hf Hf O O O Hf Hf O O Hf O O O Hf Hf Hf O Hf O O O O Zr Zr O O O Zr O O Zr O Sr O Zr Zr O O O Sr O O O", "tags": "0011110000011011100100011010011000111010011111001101010011111000110111101221211111121212122121112112222112212112212122121212211112221222112122211111111111111111111111", "positions_angstrom": [[3.377, 3.662, 5.809], [4.443, 4.417, 6.792], [7.323, 6.771, 8.855], [2.599, 3.729, 14.768], [7.248, 10.032, 13.751], [1.826, 6.02, 11.347], [4.053, 10.207, 8.257], [3.452, 9.07, 7.254], [10.32, 10.194, 5.622], [0.429, 7.787, 6.905], [9.6, 4.135, 7.12], [3.081, 10.098, 12.063], [4.886, 0.225, 9.548], [0.727, 4.237, 5.165], [5.388, 6.464, 12.867], [1.914, 0.737, 12.116], [1.323, 7.588, 11.267], [1.226, 7.245, 8.254], [0.24, 4.218, 8.239], [2.549, 4.915, 15.917], [5.361, 7.169, 6.737], [0.87, 9.965, 8.077], [9.397, 2.346, 5.131], [7.376, 8.71, 12.787], [0.603, 1.257, 10.015], [4.699, 8.564, 6.35], [8.219, 3.696, 11.359], [9.644, 3.925, 5.533], [10.428, 0.563, 8.752], [4.293, 6.036, 11.771], [9.025, 10.499, 9.333], [4.219, 6.012, 6.67], [7.773, 5.666, 7.764], [6.551, 6.678, 5.745], [0.504, 1.375, 11.648], [5.824, 3.978, 10.415], [10.151, 4.029, 9.721], [0.819, 9.331, 6.577], [6.964, 1.572, 18.135], [2.749, 7.837, 8.092], [1.814, 3.294, 6.011], [8.191, 8.123, 8.984], [1.127, 3.044, 14.867], [2.504, 8.623, 11.709], [6.55, 5.307, 12.681], [3.015, 5.039, 11.808], [6.019, 4.172, 6.4], [0.948, 5.666, 8.35], [7.869, 9.502, 9.79], [6.417, 10.173, 9.478], [9.992, 1.498, 7.499], [0.173, 7.824, 12.347], [1.41, 1.772, 5.601], [4.481, 3.386, 9.765], [2.364, 9.515, 6.126], [7.235, 5.285, 6.255], [5.961, 7.954, 12.568], [4.776, 1.831, 9.528], [0.801, 7.801, 9.74], [9.826, 4.039, 11.331], [6.992, 4.74, 11.198], [4.112, 3.984, 8.317], [5.928, 7.349, 8.265], [10.37, 1.303, 5.917], [7.337, 6.064, 10.309], [2.8, 4.456, 13.317], [1.483, 3.366, 7.609], [7.967, 9.14, 11.366], [4.223, 10.307, 10.944], [9.903, 5.282, 12.35], [3.266, 3.798, 10.78], [8.346, 4.826, 5.138], [10.344, 6.702, 18.247], [3.43, 5.363, 22.051], [10.429, 0.112, 22.048], [8.518, 10.242, 16.303], [6.929, 7.89, 21.861], [5.136, 6.76, 20.052], [5.328, 4.0, 19.958], [3.335, 8.171, 19.676], [6.786, 9.534, 18.198], [1.618, 1.536, 20.194], [9.749, 0.788, 12.473], [10.43, 3.889, 23.437], [5.13, 9.248, 20.012], [8.678, 2.595, 23.808], [8.656, 1.491, 20.169], [1.679, 1.225, 22.331], [1.653, 9.306, 20.019], [5.179, 7.847, 23.816], [3.43, 3.887, 23.434], [0.208, 9.375, 17.944], [5.181, 1.224, 22.331], [3.459, 1.709, 18.299], [2.611, 7.182, 17.855], [7.002, 4.282, 17.959], [3.428, 2.636, 21.848], [8.634, 0.194, 18.213], [5.25, 1.498, 20.187], [1.683, 5.035, 23.868], [3.429, 0.109, 22.045], [8.679, 6.481, 22.348], [1.679, 2.595, 23.802], [7.17, 6.852, 18.245], [1.73, 0.348, 18.525], [8.68, 10.292, 23.865], [10.43, 5.365, 22.055], [6.929, 8.207, 19.758], [10.428, 9.144, 23.443], [0.984, 8.972, 16.042], [8.709, 6.743, 20.246], [5.18, 2.594, 23.803], [10.422, 2.64, 21.85], [8.7, 5.539, 18.586], [5.18, 5.034, 23.866], [10.478, 8.13, 19.716], [10.42, 7.891, 21.862], [8.677, 7.848, 23.823], [1.689, 6.7, 20.167], [6.928, 2.638, 21.848], [4.979, 6.685, 16.893], [8.679, 1.228, 22.333], [6.988, 2.842, 19.731], [5.182, 6.476, 22.344], [6.931, 3.887, 23.436], [8.76, 9.257, 19.715], [5.168, 0.354, 16.352], [3.418, 9.663, 18.266], [5.133, 0.254, 18.551], [3.43, 9.143, 23.44], [6.932, 5.363, 22.053], [1.681, 10.29, 23.862], [10.379, 2.793, 19.725], [5.178, 10.29, 23.863], [1.677, 7.848, 23.815], [8.681, 5.036, 23.869], [5.406, 5.533, 18.467], [3.48, 3.057, 19.761], [6.93, 9.142, 23.442], [1.574, 4.004, 19.82], [1.68, 6.477, 22.345], [6.93, 0.11, 22.048], [3.427, 7.888, 21.86], [8.71, 4.045, 19.935], [0.051, 9.776, 14.592], [3.481, 0.463, 15.334], [10.009, 3.557, 15.847], [10.354, 1.473, 18.187], [9.329, 5.221, 15.276], [2.986, 8.824, 15.575], [8.991, 0.428, 14.317], [10.312, 4.172, 17.851], [0.385, 2.972, 11.929], [1.617, 5.486, 18.399], [1.786, 0.428, 16.432], [6.24, 2.619, 16.001], [0.954, 7.13, 15.208], [9.955, 6.654, 13.778], [3.336, 6.831, 15.772], [4.716, 6.537, 14.323], [3.542, 4.657, 18.39], [8.614, 2.278, 15.202], [6.61, 8.608, 15.936], [3.792, 10.305, 13.503], [3.74, 2.585, 15.056], [8.238, 7.719, 13.778]]}, "structure_after_r2SCAN": {"cell_angstrom": [10.5, 10.5, 29.0], "elements": "O Si Si Si O O O Si O O O Si Si O Si O Si Si Si O Si O O Si O O O Si Si O O O O O Si O O Si O O Si O O O O Si O O Si O O O O Si O Si O O O Si Si O O Si O O O O O O O O O O O O O O O Hf O O O Hf O O O Hf O O Hf O Hf O O O O Hf O O O Hf O O Hf O O Hf Hf Hf O O O Hf O Hf O O O O O Hf Hf Hf Hf O O O Hf Hf O O Hf O O O Hf Hf Hf O Hf O O O O Zr Zr O O O Zr O O Zr O Sr O Zr Zr O O O Sr O O O", "tags": "0011110000011011100100011010011000111010011111001101010011111000110111101221211111121212122121112112222112212112212122121212211112221222112122211111111111111111111111", "positions_angstrom": [[3.377, 3.662, 5.809], [4.443, 4.417, 6.792], [7.346, 6.797, 8.818], [2.583, 3.523, 14.649], [7.221, 9.914, 13.571], [1.788, 5.935, 11.313], [4.053, 10.207, 8.257], [3.452, 9.07, 7.254], [10.32, 10.194, 5.622], [0.429, 7.787, 6.905], [9.6, 4.135, 7.12], [3.165, 9.964, 11.986], [4.922, 0.191, 9.514], [0.727, 4.237, 5.165], [5.435, 6.427, 12.692], [2.1, 0.706, 12.069], [1.281, 7.505, 11.233], [1.226, 7.245, 8.254], [0.24, 4.218, 8.239], [2.528, 4.641, 15.865], [5.361, 7.169, 6.737], [0.87, 9.965, 8.077], [9.397, 2.346, 5.131], [7.292, 8.603, 12.584], [0.671, 1.173, 10.019], [4.699, 8.564, 6.35], [8.247, 3.654, 11.269], [9.644, 3.925, 5.533], [10.428, 0.563, 8.752], [4.255, 6.005, 11.698], [9.02, 10.547, 9.33], [4.219, 6.012, 6.67], [7.773, 5.666, 7.764], [6.551, 6.678, 5.745], [0.626, 1.237, 11.648], [5.874, 3.984, 10.278], [10.236, 3.991, 9.752], [0.819, 9.331, 6.577], [6.862, 1.33, 17.839], [2.749, 7.837, 8.092], [1.814, 3.294, 6.011], [8.224, 8.148, 8.854], [1.09, 2.906, 14.618], [2.447, 8.534, 11.725], [6.547, 5.237, 12.537], [3.01, 4.986, 11.766], [6.019, 4.172, 6.4], [0.948, 5.666, 8.35], [7.89, 9.499, 9.692], [6.452, 10.18, 9.387], [9.992, 1.498, 7.499], [0.055, 7.7, 12.219], [1.41, 1.772, 5.601], [4.5, 3.354, 9.739], [2.364, 9.515, 6.126], [7.235, 5.285, 6.255], [5.871, 7.917, 12.224], [4.779, 1.79, 9.583], [0.788, 7.798, 9.721], [9.861, 3.949, 11.354], [7.048, 4.714, 11.074], [4.112, 3.984, 8.317], [5.928, 7.349, 8.265], [10.37, 1.303, 5.917], [7.42, 6.083, 10.268], [2.883, 4.455, 13.318], [1.483, 3.366, 7.609], [8.003, 9.08, 11.243], [4.288, 10.111, 10.856], [9.94, 5.091, 12.496], [3.3, 3.725, 10.787], [8.346, 4.826, 5.138], [10.251, 6.482, 17.828], [3.36, 5.137, 21.674], [10.358, -0.114, 21.671], [8.358, 10.193, 16.102], [6.858, 7.664, 21.484], [5.126, 6.51, 19.737], [5.258, 3.769, 19.605], [3.235, 7.931, 19.267], [6.747, 9.308, 17.93], [1.582, 1.344, 19.849], [10.036, 0.447, 12.536], [10.359, 3.663, 23.06], [5.017, 8.985, 19.642], [8.607, 2.369, 23.431], [8.575, 1.272, 19.816], [1.609, 1.0, 21.954], [1.597, 9.077, 19.663], [5.108, 7.622, 23.44], [3.36, 3.662, 23.057], [0.034, 9.16, 17.719], [5.11, 0.999, 21.954], [3.337, 1.499, 17.907], [2.254, 7.095, 17.366], [6.884, 4.034, 17.547], [3.357, 2.41, 21.471], [8.583, -0.036, 18.038], [5.131, 1.282, 19.83], [1.613, 4.809, 23.491], [3.359, -0.116, 21.668], [8.609, 6.255, 21.971], [1.608, 2.369, 23.425], [7.082, 6.634, 17.813], [1.628, 0.135, 18.214], [8.609, 10.066, 23.488], [10.36, 5.139, 21.678], [6.858, 7.933, 19.405], [10.358, 8.919, 23.067], [1.024, 8.492, 15.996], [8.624, 6.466, 19.823], [5.109, 2.368, 23.426], [10.351, 2.414, 21.473], [8.615, 5.305, 18.055], [5.109, 4.808, 23.49], [10.39, 7.848, 19.371], [10.35, 7.666, 21.485], [8.606, 7.623, 23.446], [1.63, 6.479, 19.765], [6.858, 2.412, 21.472], [4.692, 6.638, 16.81], [8.608, 1.002, 21.957], [6.908, 2.642, 19.356], [5.111, 6.251, 21.968], [6.86, 3.661, 23.059], [8.674, 8.999, 19.492], [5.115, 0.062, 16.1], [3.317, 9.446, 17.871], [5.069, 0.006, 18.238], [3.359, 8.917, 23.063], [6.861, 5.137, 21.676], [1.61, 10.064, 23.485], [10.311, 2.608, 19.354], [5.108, 10.064, 23.486], [1.606, 7.623, 23.438], [8.611, 4.81, 23.492], [5.339, 5.302, 18.144], [3.385, 2.84, 19.4], [6.859, 8.917, 23.066], [1.466, 3.799, 19.409], [1.609, 6.252, 21.968], [6.86, -0.116, 21.671], [3.357, 7.662, 21.483], [8.639, 3.827, 19.456], [-0.393, 8.822, 14.696], [3.388, 0.193, 15.173], [9.882, 3.492, 15.395], [10.307, 1.229, 17.901], [9.081, 5.263, 15.319], [2.936, 8.562, 15.209], [9.014, 0.044, 14.239], [10.268, 3.905, 17.414], [0.334, 2.803, 11.946], [1.522, 5.224, 17.911], [1.554, 0.04, 16.076], [6.304, 2.185, 15.61], [1.102, 6.704, 14.932], [9.875, 6.689, 13.753], [3.278, 6.588, 15.39], [4.961, 6.528, 14.226], [3.456, 4.544, 18.186], [8.646, 2.069, 14.833], [6.493, 8.269, 15.699], [3.937, 10.122, 13.391], [3.673, 2.336, 14.875], [8.001, 7.506, 13.554]]}, "run_times": ["melt and quench of 2 cells with the learned potential PET-MAD, 64 runs (166 atoms): 2,000 to 5,212 s each on 4 vCPUs (AMD EPYC, Intel Xeon).", "r²SCAN relaxation, 128 runs (166 atoms): 101 to 847 s each on 16 vCPUs (AMD EPYC, Intel Xeon).", "HSE06 single point, 4 runs (166 atoms): 490 to 643 s each on 16 vCPUs (AMD EPYC)."]}